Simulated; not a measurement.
{"formula": "LaAlTe2", "space_group": "Pm", "property": "infrared spectrum", "method": {"name": "r²SCAN+rVV10, from the harmonic vibrations at Γ and the Born charges, with the response to a field in r²SCAN", "program": "dft", "known_error": "In our tests of r²SCAN on 200 measured infrared and Raman lines of 41 crystals, half of the frequencies were within 1.6% and nine in ten within 7%, soft ones worst, but no intensity was compared with a measurement."}, "notes": ["By symmetry, the optical modes are 6A′ + 3A″, seen in both Raman and infrared spectra.", "Only a few kinds of bond are examined in naming a mode's motion, so it may also stretch others.", "The lines are at their harmonic, transverse frequencies. Stability away from Γ wasn't calculated. Intensities are areas, averaged over directions and for a mole of the formula as it's written. A relative one has the largest as 100. Brackets give the direction of the field that is absorbed. Only the main shares of the kinetic energy are given.", "The values leave out spin–orbit coupling.", "The remaining notes are on the crystal's structure and ground state.", "Without spin–orbit coupling, a narrow gap in r²SCAN+rVV10 of a compound of Sb, Te, Hg or Tl can be too wide as well as too narrow."], "structure": {"cell": {"a": 4.488, "b": 4.405, "c": 6.33, "beta": 110.51}, "sites": [["La", "1a", 0, 0, 0], ["Al", "1b", 0.3173, 0.5, 0.399], ["Te", "1a", 0.7184, 0, 0.4174], ["Te", "1b", 0.4232, 0.5, 0.8425]], "relaxed_in": "r²SCAN+rVV10", "starting_structure": "a calculated one from the Alexandria database"}, "values": {"infrared_active_lines": 9, "strongest_line_cm-1": 174, "its_intensity_km_per_mol": 297, "total_intensity_km_per_mol": 1096, "highest_polar_longitudinal_frequency_cm-1": 292, "lines": [{"frequency_cm-1": 79, "symmetry": "A″ (∥ b)", "relative_intensity": 16, "raman_active": true, "kinetic_energy": "Te 78%, La 18%"}, {"frequency_cm-1": 85, "symmetry": "A′ (⊥ b)", "relative_intensity": 2, "raman_active": true, "kinetic_energy": "Te 72%, Al 18%"}, {"frequency_cm-1": 114, "symmetry": "A′ (⊥ b)", "relative_intensity": 4, "raman_active": true, "kinetic_energy": "Te 93%"}, {"frequency_cm-1": 132, "symmetry": "A′ (⊥ b)", "relative_intensity": 46, "raman_active": true, "kinetic_energy": "La 62%, Te 37%"}, {"frequency_cm-1": 135, "symmetry": "A″ (∥ b)", "relative_intensity": 73, "raman_active": true, "kinetic_energy": "Te 52%, La 46%"}, {"frequency_cm-1": 141, "symmetry": "A′ (⊥ b)", "relative_intensity": 19, "raman_active": true, "kinetic_energy": "La 53%, Te 43%"}, {"frequency_cm-1": 174, "symmetry": "A′ (⊥ b)", "relative_intensity": 100, "raman_active": true, "kinetic_energy": "Al 72%, Te 25%", "motion": "stretches Al–Te"}, {"frequency_cm-1": 206, "symmetry": "A″ (∥ b)", "relative_intensity": 62, "raman_active": true, "kinetic_energy": "Al 87%", "motion": "stretches Al–Te"}, {"frequency_cm-1": 284, "symmetry": "A′ (⊥ b)", "relative_intensity": 45, "raman_active": true, "kinetic_energy": "Al 89%", "motion": "stretches Al–Te"}]}, "ground_state": {"method": "r²SCAN+rVV10", "program": "dft", "energy_above_hull_meV_per_atom": 54, "magnetic_order": "none"}, "notes_on_the_results": {"notes": ["The Born charges, as means over directions and each element's atoms, are 3.27 for La, 2.15 for Al and −2.71 for Te. A line's dipole needn't follow from the mean Born charges, since their principal values run from 2.67 to 4.00 for La, from 1.66 to 2.53 for Al and from −3.72 to −2.13 for Te."]}, "run_times": {"this_property": ["r²SCAN+rVV10 finite-difference Γ-point phonons with their ground state (4 atoms, 350 k-points): 77 s on 16 vCPUs (Intel Xeon).", "r²SCAN DFPT permittivity and Born charges with their ground state (4 atoms, 350 k-points, further k-points of its own for the field's response): 36 s on 16 vCPUs (AMD EPYC).", "Together these used 30 vCPU-minutes."]}}